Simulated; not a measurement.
{"formula": "C20H17O2P", "space_group": "Cc", "property": "orbital make-up of the electronic states", "method": {"name": "r²SCAN+rVV10, with Löwdin's projections of the states", "program": "our DFT code", "known_error": "In our tests on 61 crystals, our DFT code and VASP agreed within 0.05 eV on a centre and 1 point on a share nine times in ten, but another choice of orbitals often changes a share by 10 to 60% of itself, and typically moves a centre by 0.1 eV, or by 0.3 for an early metal's d and 0.7 for a metal's p."}, "notes": ["Our DFT code projects the states on free atoms' orbitals, made orthogonal by Löwdin's method, and our own script averages over energy, so counts and shares are approximate.", "A shell's centre is the mean energy of the middle 80% of its filled states, over all its element's atoms, and its marks are the means around their 10% and 90% points. Its count includes its share of the bonds, so a formally empty shell has one too.", "What a shell has below the lowest energy that is counted, as in the 2s bands of N, O and F, is left out, so its count can be short.", "Energies are from the valence-band top, and states are counted down to −12 eV. A shell may have gaps between its marks, so its centre is a mean and needn't be a level. Weight in a distant band can pull a mark far out, and the centre too.", "The shares of the highest filled and the lowest empty state are means over any states that are degenerate with them. Those within 0.3 eV can differ, since a flatter band nearby can outweigh that state.", "The rest of the states lies in shells that aren't named, such as most elements' outer s, or in no orbital, as between the atoms.", "The remaining notes are on the crystal's structure and ground state.", "In a crystal of molecules, the gap in r²SCAN+rVV10 was typically 35 to 45% narrower than by G₀W₀ in our tests."], "values": {"filled_shells": {"C 2p": {"electrons_per_atom": 2.9, "centre_eV": -4.06, "lower_mark_eV": -8.8, "upper_mark_eV": -0.5}, "H 1s": {"electrons_per_atom": 0.7, "centre_eV": -5.12, "lower_mark_eV": -9.1, "upper_mark_eV": -2.4}, "P 3p": {"electrons_per_atom": 1.8, "centre_eV": -4.83, "lower_mark_eV": -9.1, "upper_mark_eV": -2.4}, "O 2p": {"electrons_per_atom": 4.8, "centre_eV": -2.41, "lower_mark_eV": -5.8, "upper_mark_eV": -0.2}}, "shares_within_0.3_eV_of_the_valence_band_top_percent": {"C 2p": 48, "O 2p": 48, "H 1s": 1, "the rest": 3}, "shares_within_0.3_eV_of_the_conduction_band_bottom_percent": {"C 2p": 74, "O 2p": 19, "H 1s": 3, "the rest": 4}, "shares_of_the_highest_filled_state_percent": {"O 2p": 58, "C 2p": 38, "H 1s": 1, "the rest": 3}, "shares_of_the_lowest_empty_state_percent": {"C 2p": 74, "O 2p": 19, "H 1s": 3, "the rest": 4}}, "structure": {"cell": {"a": 11.899, "b": 17.429, "c": 8.419, "beta": 116.19}, "sites": [["C", "4a", 0, 0.0054, 0], ["C", "4a", 0.0049, 0.435, 0.3611], ["C", "4a", 0.0498, 0.0778, 0.0023], ["C", "4a", 0.0608, 0.0595, 0.4817], ["C", "4a", 0.0667, 0.3701, 0.3442], ["C", "4a", 0.0682, 0.49, 0.4894], ["C", "4a", 0.161, 0.0853, 0.9862], ["C", "4a", 0.1724, 0.0524, 0.4658], ["C", "4a", 0.1826, 0.1985, 0.441], ["C", "4a", 0.1949, 0.4805, 0.6015], ["C", "4a", 0.1946, 0.3608, 0.4558], ["C", "4a", 0.2101, 0.3177, 0.0914], ["C", "4a", 0.2222, 0.0206, 0.9686], ["C", "4a", 0.2283, 0.3196, 0.9392], ["C", "4a", 0.2397, 0.1204, 0.4455], ["C", "4a", 0.258, 0.4163, 0.5844], ["C", "4a", 0.2961, 0.2801, 0.2425], ["C", "4a", 0.3312, 0.2829, 0.9364], ["C", "4a", 0.4004, 0.2442, 0.24], ["C", "4a", 0.4168, 0.245, 0.0869], ["H", "4a", 0.0035, 0.1285, 0.0196], ["H", "4a", 0.0145, 0.3271, 0.2457], ["H", "4a", 0.0174, 0.4605, 1.0015], ["H", "4a", 0.0208, 0.1154, 0.481], ["H", "4a", 0.092, 0.2035, 0.3233], ["H", "4a", 0.1299, 0.3466, 0.0927], ["H", "4a", 0.1625, 0.2051, 0.5555], ["H", "4a", 0.163, 0.3509, 0.8238], ["H", "4a", 0.2002, 0.1418, 0.9894], ["H", "4a", 0.2448, 0.4772, 0.2027], ["H", "4a", 0.3091, 0.0253, 0.9572], ["H", "4a", 0.3565, 0.4081, 0.6721], ["H", "4a", 0.3468, 0.284, 0.8188], ["H", "4a", 0.4063, 0.0572, 0.7733], ["H", "4a", 0.4143, 0.499, 0.0144], ["H", "4a", 0.4671, 0.2157, 0.3582], ["H", "4a", 0.4966, 0.216, 0.0841], ["P", "4a", 0.2833, 0.278, 0.4484], ["O", "4a", 0.3378, 0.1141, 0.4333], ["O", "4a", 0.4093, 0.2756, 0.6044]], "relaxed_in": "r²SCAN+rVV10", "starting_structure": "a measured one from the Crystallography Open Database"}, "ground_state": {"method": "r²SCAN+rVV10", "program": "our DFT code", "energy_above_hull_meV_per_atom": 180, "magnetic_order": "none"}, "notes_on_the_results": {"notes": ["The remaining notes are on the crystal's structure and ground state.", "Its volume ends 6% smaller than in the measured structure from which it began. The calculation leaves out thermal and zero-point expansion."]}, "run_times": {"this_property": ["Our DFT code, r²SCAN+rVV10 single point with density of states (80 atoms, 36 k-points, 288-point k-mesh for the density of states): 5.3 min on 16 vCPUs (Intel Xeon)."]}}